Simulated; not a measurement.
{"step": "HCHO* → HCO* + H*", "covered_by": "(MeCp)*, 3 in the cell, or 1.9 a nm²", "abbreviations": {"MeCp": "methylcyclopentadienyl, C6H7"}, "face": "Rh(111)", "about": "Part of a network of reactions for the thermal atomic layer deposition of Rh on itself. The slab was cut from the crystal at rev-vdW-DF2's lattice (a = 3.811 Å), and is 6.6 Å thick, with its lowest 50% of atoms held. In rev-vdW-DF2's tests of this slab with Cl, CO and an adatom, a finer k-mesh than the energies' moved an energy of adsorption by up to 0.01 eV (0.6%), a wider cell (where the site was the same) by 0.04 eV (2.1%), and more held layers by 0.06 eV (3.0%), where the percentages are of those energies' mean size. The clean slab has no moment in rev-vdW-DF2, but r²SCAN+rVV10 has a magnetic state that is 3 meV an atom lower, which isn't used.", "method": "Plane-wave PAW DFT in our DFT code. rev-vdW-DF2 made the structures and vibrations, from starts that learned potentials proposed, and r²SCAN+rVV10, optB88-vdW and RPBE are single points on those structures. optB88-vdW is close kin to rev-vdW-DF2, so their agreement shows little. RPBE has no dispersion, so it binds large fragments too weakly, to the slab and to each other. A star marks what is adsorbed. Energies are electronic, with no zero-point energy unless they say so. PET-MAD ran with D3 dispersion. The slab is Rh100, with its lowest 50 atoms held, in a cell of 1.57 nm² by 25 Å, with a dipole correction. Its k-mesh is 2×2 shifted for structures and 3×3 for energies, which are extrapolated from a Gaussian smearing of 0.2 eV. Each energy had a search for lower electronic states. rev-vdW-DF2's also tested for a magnet, and the other methods have spin only where it found one. In a bond or a structure the slab's atoms are marked (s) and the layer's (l), and z is from the slab's highest atom under the layer alone. Atoms count as bonded within 1.22 times the sum of their covalent radii plus 0.1 Å, and hollows of different stacking aren't told apart. Wavenumbers are with the slab held still, so by the reduced mass the stretch of a bond to one of its atoms is too low, by up to about half where that atom is much the lighter. The layer is held still too, so the stretch of a heavy atom's bond to one of its light atoms can be several times too low. The layer's copies are spectators, and whatever the equation names is added to them. Every structure has that same count, which stay whole on the slab but are arranged anew, and its energy is taken against the layer alone, as its own search arranged it, which needn't be the lowest way. What is added can squeeze the spectators into the rest of a small cell, which can cost more than on a wide face at this coverage. Only a metal atom that is added, bare or in a complex, may bond to spectators, and not if one of its ligands is their like. Any other bond to one counts as another species, and so as another step. Whether such a layer would form, or last at a process's temperature, isn't tested here. Each reactant and product is at its lowest found, in a cell of its own with the whole layer.", "the_layer_alone_in_rev-vdW-DF2": {"copies_by_their_bonds": {"C to 1 Rh (×5)": 3}}, "search": "The learned potential PET-MAD began 18 scans and 40 guesses with the bonds half made, tried tops in 64 further arrangements of the spectators, and refined the lowest. DFT tried 3 of its lowest paths, and a lower one may exist. Moves between sites, of the spectators too, are taken to be faster than the step.", "known_errors": ["Against 15 barriers of small molecules on Ru, Rh, Ir and NiAl, derived from measurements (three are those of functionals that match molecular beams, one of them RPBE), the mean absolute error was 0.41 eV (46% of the mean size) in rev-vdW-DF2, 0.50 (55%) in r²SCAN+rVV10, 0.35 (39%) in optB88-vdW and 0.16 (18%) in RPBE. On average rev-vdW-DF2 put the 7 from the gas 0.56 eV (77%) too low, the 5 splittings on the surface 0.29 eV (31%) too low and the 3 recombinations 0.28 eV (22%) too high. In rev-vdW-DF2, 29 differences between them of over 0.2 eV (0.87 on average) were 58% off, and 86% had the right sign. So rev-vdW-DF2 missed our pass mark (0.2 eV and 25%, with differences under 50% off and 85% right in sign). RPBE met it. Trends between faces are barely tested. No measured case had a halogen, a precursor or a large ligand, or was on Mo or a silicide.", "That check is of clean faces. Among spectators only two values were checked, water's binding among O on Ru and CO's barrier to burning among O on Rh (with 0.44 of a layer, against the measured 0.5), and the mean absolute error was 0.18 eV (20% of the mean size) in rev-vdW-DF2, 0.33 (37%) in r²SCAN+rVV10, 0.18 (21%) in optB88-vdW and 0.27 (30%) in RPBE. These are too few for a pass.", "A lower arrangement may exist. A fragment that is no step's reactant has seldom had such a start.", "Of 161 random states and tops on covered faces, a search twice as long from another seed found one lower by over 0.1 eV for 29 (18%), by 1.12 eV at most, and only a higher one for 25. It found one for 1 of the 2 that had none.", "In 14 random cases with no spin in the narrower cells, VASP's r²SCAN+rVV10 gave the saddles' heights over their two ends within 0.008 eV of this program's on average (1.0% of their mean size), and 0.04 eV at worst."], "outcome": "The top is a saddle that was converged on DFT's forces, with a negative curvature along its mode. DFT relaxations from its two sides gave the structures before and after it. Those could stop at 0.05 eV/Å, so either may be a shelf and no true minimum.", "top_above_the_reactants_eV": {"covered": {"rev-vdW-DF2": 0.06, "r²SCAN+rVV10": 0.02, "optB88-vdW": 0.16, "RPBE": 0.18, "range": "0.16 eV, 152% of their mean size (0.14 eV without RPBE)"}, "clean": {"rev-vdW-DF2": 0.13, "r²SCAN+rVV10": 0.11, "optB88-vdW": 0.22, "RPBE": 0.14}}, "top_above_the_free_molecule_eV": {"covered": {"rev-vdW-DF2": -1.03, "r²SCAN+rVV10": -1.31, "optB88-vdW": -0.95, "RPBE": -0.12, "range": "1.19 eV, 140% of their mean size (0.36 eV without RPBE)", "signs": "agree"}, "clean": {"rev-vdW-DF2": -1.0, "r²SCAN+rVV10": -1.29, "optB88-vdW": -0.9, "RPBE": -0.21}}, "top_above_the_products_eV": {"covered": {"rev-vdW-DF2": 0.63, "r²SCAN+rVV10": 0.66, "optB88-vdW": 0.64, "RPBE": 0.53, "range": "0.13 eV, 21% of their mean size (0.03 eV without RPBE)"}}, "reaction_energy_eV": {"covered": {"rev-vdW-DF2": -0.57, "r²SCAN+rVV10": -0.64, "optB88-vdW": -0.48, "RPBE": -0.35, "range": "0.29 eV, 57% of their mean size (0.16 eV without RPBE)", "signs": "agree"}}, "rise_of_the_top_from_the_clean_face_eV": {"rev-vdW-DF2": -0.03, "r²SCAN+rVV10": -0.02, "optB88-vdW": -0.05, "RPBE": 0.08, "range": "0.13 eV, of values near zero (0.03 eV without RPBE)", "signs": "differ, but only by RPBE's"}, "rates": {"about": "By transition-state theory, at kT/h over the highest in free energy of the top and the two sides, with no tunnelling, diffusion or count of equivalent paths. Where two fragments meet, a constant is per site, and is to be multiplied by both coverages. The adsorbate's atoms vibrate harmonically on a rigid slab, with imaginary modes and those under 50 cm⁻¹ raised to that, which understates the entropy of what is loosely bound. They leave out the layer's own vibrations and the entropy of its arrangements.", "°C": [200, 300, 400], "forward": {"rev-vdW-DF2_zero_point_change_to_the_top_eV": -0.13, "rev-vdW-DF2_prefactor_over_the_top_at_300_°C_per_s": "7.2e+12", "log10_rate_constant_per_s": {"rev-vdW-DF2": [13.0, 13.1, 13.1], "r²SCAN+rVV10": [13.0, 13.1, 13.1], "optB88-vdW": [12.5, 12.6, 12.7], "RPBE": [12.2, 12.4, 12.5], "range": [0.8, 0.7, 0.6], "range_without_RPBE": [0.5, 0.5, 0.4]}}, "backward": {"rev-vdW-DF2_zero_point_change_to_the_top_eV": 0.02, "rev-vdW-DF2_prefactor_over_the_top_at_300_°C_per_s": "7.5e+12", "log10_rate_constant_per_s": {"rev-vdW-DF2": [5.3, 6.7, 7.7], "r²SCAN+rVV10": [4.6, 6.1, 7.2], "optB88-vdW": [5.8, 7.1, 8.0], "RPBE": [6.9, 8.0, 8.7], "range": [2.3, 1.9, 1.5], "range_without_RPBE": [1.2, 1.0, 0.8]}}, "from_the_gas": {"about": "Of an ideal gas that is trapped at every collision, and then either leaves or takes this step, on 15 sites a nm². It assumes a free way to where the path begins, which may be a ready hole in the layer, so the real chance may be orders of magnitude lower.", "collisions_per_site_and_s_at_10_Pa": [15000.0, 13000.0, 12000.0], "log10_chance_per_collision_if_the_way_in_is_free": {"rev-vdW-DF2": [0.0, 0.0, 0.0], "r²SCAN+rVV10": [0.0, 0.0, 0.0], "optB88-vdW": [0.0, 0.0, 0.0], "RPBE": [-2.5, -2.7, -2.9], "range": [2.5, 2.7, 2.9], "range_without_RPBE": [0.0, 0.0, 0.0]}}}, "in_rev-vdW-DF2": {"apart": {"HCHO*": "C to 1 Rh; O to 2 Rh", "HCO*": "C to 2 Rh; O to 1 Rh", "H*": "H to 3 Rh"}, "along_the_path": {"before": {"eV_against_the_top_on_the_structures_mesh": -0.01, "parting_C1–H3_Å": 1.26, "bonded": "C to 2 Rh; H to 1 Rh; O to 1 Rh"}, "top": {"eV_against_the_top_on_the_structures_mesh": 0.0, "parting_C1–H3_Å": 1.39, "bonded": "C to 2 Rh; H to 1 Rh; O to 1 Rh"}, "after": {"eV_against_the_top_on_the_structures_mesh": -0.65, "parting_C1–H3_Å": 2.97, "bonded": "C to 2 Rh; H to 3 Rh; O to 1 Rh"}}, "at_the_top": {"bonds_to_the_slab_Å": {"C1–Rh(s)": [2.12, 2.19], "H3–Rh(s)": [1.66], "O4–Rh(s)": [2.09]}, "own_bonds_Å": {"C1–H2": 1.11, "C1–H3": 1.39, "C1–O4": 1.32}, "bader_charge_e": -0.5, "bader_charges_e": {"C1": 0.49, "H2": 0.05, "H3": -0.02, "O4": -1.01}, "work_function_eV": {"the_layer_alone": 3.85, "with_it": 3.9}, "wavenumbers_cm-1": "381i 185 228 300 347 505 738 974 1174 1208 1768 2854", "to_the_nearest_spectators_Å": ["H2–H(l) 2.21", "O4–H(l) 2.53", "O4–H(l) 2.54"], "structure_Å": "C1 0.00 0.00 1.53; H2 -0.32 -0.68 2.34; H3 1.32 -0.45 1.55; O4 -0.06 1.28 1.82; Rh(s) -1.26 -0.42 -0.13; Rh(s) 1.39 -0.45 -0.11; Rh(s) 0.04 1.94 -0.16; H(l) -1.07 -2.74 2.64; H(l) -1.96 2.90 2.28; H(l) 2.36 1.75 2.42"}}, "notes": ["Some of the clean face's values are from a cell of another width."], "doubts": ["The barrier to getting through the layer from the gas has no estimate here, and may be what limits this step."], "run_times": ["a search for a fragment's layers with the learned potential PET-MAD (191 atoms): 3,828 s on 16 vCPUs (AMD EPYC).", "anneals by molecular dynamics, and relaxations with a learned potential, and not DFT (139 atoms): 109 s on one shared H100.", "relaxations with a learned potential, and not DFT (139 atoms): 2 s on one shared H100.", "rev-vdW-DF2 relaxation of a slab in our DFT code, 4 runs (139 atoms): 261 to 433 s each on 16 vCPUs (AMD EPYC).", "a run of our DFT code that needed more memory (139 atoms): 1,418 s on 16 vCPUs (AMD EPYC).", "rev-vdW-DF2 single point on a slab in our DFT code, with a search for lower electronic states (139 atoms): 635 s on 32 vCPUs (AMD EPYC).", "a search for a fragment's poses with the learned potential PET-MAD (104 atoms): 152 s on 16 vCPUs (Intel Xeon).", "a search for a step's saddles with the learned potential PET-MAD, 2 runs (104 to 143 atoms): 1,037 to 1,843 s each on 16 vCPUs (AMD EPYC, Intel Xeon).", "a search for a fragment's poses among spectators with the learned potential PET-MAD (143 atoms): 602 s on 16 vCPUs (AMD EPYC).", "rev-vdW-DF2 search for a saddle and its ends in our DFT code, with the learned potential PET-MAD choosing the steps (143 atoms): 2,132 s on 16 vCPUs (Intel Xeon).", "rev-vdW-DF2 single point on a slab in our DFT code, with a search for lower electronic states, 3 runs (139 to 143 atoms): 92 to 1,276 s each on 16 vCPUs (AMD EPYC, Intel Xeon).", "r²SCAN+rVV10 single point on a slab in our DFT code, with a search for lower electronic states, 2 runs (139 to 143 atoms): 724 to 1,041 s each on 16 vCPUs (Intel Xeon).", "optB88-vdW single point on a slab in our DFT code, with a search for lower electronic states, 2 runs (139 to 143 atoms): 115 to 456 s each on 16 vCPUs (AMD EPYC, Intel Xeon).", "RPBE single point on a slab in our DFT code, with a search for lower electronic states, 2 runs (139 to 143 atoms): 88 to 117 s each on 16 vCPUs (AMD EPYC).", "rev-vdW-DF2 force constants of an adsorbate by finite differences in our DFT code (143 atoms): 1,031 s on 16 vCPUs (Intel Xeon)."]}